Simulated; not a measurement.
{"formula": "BaIn2Sn2", "space_group": "I4/mmm", "property": "Mössbauer parameters", "of": {"nucleus": "119Sn"}, "method": {"name": "r²SCAN", "program": "dft", "known_error": "In our tests its isomer shifts missed 27 measured ones by 0.12 mm/s on average, and its splittings were typically a quarter off, and too large for tin(II)."}, "notes": ["The parameters are for atoms at rest. Velocities are for the γ ray of 23.87 keV. The splitting has the sign of eQVzz, for the excited level's tabulated quadrupole moment Q of −132 mb (Stone, IAEA, INDC(NDS)-0833, 2021). A site's number counts its element's sites in the structure's order.", "The isomer shift is against CaSnO₃ or SnO₂, from the density at the nucleus by a straight line that is fitted to the measured shifts of 27 sites. How well it ranks similar crystals hasn't been tested.", "Spin–orbit coupling is left out, which can move the gradients at and beside In and Sn. In our tests it moved some heavy elements' by next to nothing, and Bi's in Bi₂Se₃ by over half.", "The remaining notes are on the crystal's structure and ground state.", "Another structure of this formula, one from OQMD in space group I4/mmm too but with its atoms arranged differently, lies 61 meV per atom below the crystal.", "r²SCAN puts grey tin, the reference for Sn, about 0.1 eV per atom too far below white tin, the metal (against the real difference in Mehl et al., arXiv:2010.07168). So a metal's formation energy can be about 0.1 eV too high for each Sn atom, as our fit to measured intermetallics also finds, with a wide scatter. That changes its energy above the hull only where elemental Sn is a competing phase."], "values": {"sites": {"Sn1": {"isomer_shift_mm_per_s": 2.54, "quadrupole_splitting_mm_per_s": 1.1, "Vzz_1e21_V_per_m2": -13.3, "asymmetry": 0, "Vzz_axis": "along c"}, "Sn2": {"isomer_shift_mm_per_s": 2.27, "quadrupole_splitting_mm_per_s": -0.41, "Vzz_1e21_V_per_m2": 4.94, "asymmetry": 0, "Vzz_axis": "along c (towards a neighbouring In)"}}, "mean_isomer_shift_mm_per_s": 2.41}, "structure": {"cell": {"a": 5.102, "c": 24.508}, "sites": [["Ba", "4e", 0, 0, 0.1221], ["In", "4c", 0, 0.5, 0], ["In", "4e", 0, 0, 0.313], ["Sn", "4d", 0, 0.5, 0.25], ["Sn", "4e", 0, 0, 0.4284]], "relaxed_in": "r²SCAN", "starting_structure": "a calculated one from the Alexandria database"}, "ground_state": {"method": "r²SCAN", "program": "dft", "energy_above_hull_meV_per_atom": 78, "magnetic_order": "none"}, "notes_on_the_results": {"notes": ["By Löwdin's projections, Sn1's valence shell holds 1.47 s and 2.53 p electrons, of which the p orbital along the axis of Vzz holds 0.97 electrons, and the two across it 0.78 each on average; Sn2's valence shell holds 1.39 s and 2.71 p electrons, of which the p orbital along the axis of Vzz holds 0.83 electrons, and the two across it 0.94 each on average. These counts move charge from anions to cations, so they compare only between sites with like neighbours, and to about 0.03 electron. In our tests an imbalance of under 0.2 electron followed the gradient poorly. In a few test crystals an s electron was worth about +3.6 mm/s of shift, and a p electron −0.4."]}, "run_times": {"this_property": ["r²SCAN single point with electric field gradients, 2 runs (10 atoms): 11 s (675 k-points) and 15 s (1,600 k-points) on 16 vCPUs (Intel Xeon).", "r²SCAN single point (10 atoms, 288 k-points): 44 s on 4 vCPUs (Intel Xeon).", "Together these used 9.9 vCPU-minutes."]}}